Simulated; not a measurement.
{"title": "P₂(g) → P₂*, on GaAs(111)A-2×2", "sort": "adsorption of a growth species", "process": "epitaxy on GaAs from the vapour, or its doping, pretreatment or contamination", "equation": "P₂(g) → P₂*", "surface": "GaAs(111)A-2×2: one Ga vacancy in each 2×2 unit. It is clean. In the equation, * marks a group on the surface.", "molecules": ["diphosphorus"], "series": [{"series": "adsorption of a growth species, as the reaction changes (crystal: GaAs; face: (111)A-2×2; cover: none)", "what_changes": "the reaction", "here": "P₂(g) → P₂*"}, {"series": "adsorption of a growth species, as the face changes (reaction: P₂(g) → P₂*; crystal: GaAs; cover: none)", "what_changes": "the face", "here": "(111)A-2×2"}, {"series": "adsorption of a growth species, as the crystal changes (reaction: P₂(g) → P₂*; face: (111)A-2×2; cover: none)", "what_changes": "the crystal", "here": "GaAs"}], "method": {"slab": "The slab has 8 atomic layers, and was built at the bulk's r²SCAN+rVV10 lattice constants. Its lowest two layers are held, as is the underside's ending of H on three dangling bonds in four. The top's reconstruction and cover were chosen, and weren't tested against others. For this record DFT relaxed all but the 33 held atoms of the slab's 102 (Ga₄₅As₄₈H₉), in a periodic cell of 13.83 by 13.83 Å at 60° (1.66 nm²) that is 27.5 Å high.", "dft": "Plane-wave PAW DFT in our DFT code, with a cutoff of 510 eV (around which the plane waves fade out), a 2×2 mesh of k-points shifted from Γ by 0.5 and 0.5 of a step, Gaussian smearing of 0.02 eV and a dipole correction. Each gas is one molecule in a box, at the same cutoff. Structures were converged on r²SCAN+rVV10's own forces, to 0.03 eV/Å unless a doubt says otherwise, by our optimiser, in which a learned potential only chooses the next point. Each energy is then a single point with a search for lower electronic states, magnetic ones included. The values in HSE06-D3(BJ), rev-vdW-DF2, RPBE and ωB97M-V are such single points on r²SCAN+rVV10's structures, and not those methods' own minima or saddles. RPBE has no dispersion term, so can put a state that dispersion binds, as it does a large adsorbed molecule, far too high.", "search": "Where a state's sites or forms were searched, that was done with the potential PET-MAD (PET-MAD-S 1.6, learned from r²SCAN without spin), with D3(BJ) added. DFT relaxed the lowest few, and its lowest is given, passing over any that were seen to have split or swapped atoms. A lower form may exist."}, "known_errors": ["This sort of step hasn't been checked against measurements. Where 17 of our saddles' energies from the gas were set against experiments, mostly for small molecules on silicon and metals, r²SCAN+rVV10 was off by 0.38 eV on average (70% of their mean size), and too low in 16. On the same structures the error was 0.30 eV (55%) in rev-vdW-DF2, 0.28 eV (51%) in RPBE.", "On our structures, mostly of non-metals, VASP's single points repeated 133 of r²SCAN+rVV10's barriers to 0.008 eV on average (1% of their mean size), and 159 reaction energies to 0.012 eV (1%). A finer k-mesh moved such values by under 0.01 eV on average (under 1%), and by 0.17 eV at most.", "Energies are electronic ones, extrapolated to no smearing, with no zero-point, thermal or entropy terms and no spin–orbit coupling. They hold for this slab and coverage, and the slab's size wasn't varied for this case."], "values": [{"quantity": "adsorption energy", "definition": "The energy with the molecule in the lowest place that was found, less that of the surface and the molecule apart, so it's negative where it binds. No path from the gas was calculated.", "eV": {"r²SCAN+rVV10": -0.91, "HSE06-D3(BJ)": -1.16, "rev-vdW-DF2": -0.73, "RPBE": -0.18, "ωB97M-V": -0.56}, "agreement": "The slab's 4 methods with dispersion agree on the sign, and span 0.60 eV, or 66% of r²SCAN+rVV10's value. RPBE, without dispersion, has the same sign as r²SCAN+rVV10."}], "states": {"about": "All of these are r²SCAN+rVV10's, unless a key names another method. An atom's number is its place in the cell, and a bonded neighbour is any atom within about 1.3 times the sum of the covalent radii, which at a saddle can be a mere contact. Bader's charges are left out where their basins were doubtful, and on a slab with covalent bonds between like atoms, where their signs can mislead. Löwdin's are on another scale, and are too positive by the electrons that their orbitals miss, as their mean shows. A slab's gap and edges are those of the whole thin slab at its k-points, surface states and underside included, so they aren't the material's own. Those points omit Γ, so they can overstate even the slab's gap, and serve only to compare states. Where a molecule has no bound empty level, its LUMO is a state of its box. The dipole is the whole cell's, and is positive where its positive end is on top.", "each": [{"state": "the surface", "formula": "Ga₄₅As₄₈H₉", "forms_relaxed_by_dft": 1, "loewdin_charges_e": {"mean of all atoms": 0.03}, "gap_eV": {"r²SCAN+rVV10": 1.33, "HSE06-D3(BJ)": 1.68}, "band_edges_from_the_vacuum_eV": {"r²SCAN+rVV10": {"highest_filled": -4.57, "lowest_empty": -3.23}, "HSE06-D3(BJ)": {"highest_filled": -4.68, "lowest_empty": -2.99}}, "dipole_e_Å": 0.04}, {"state": "P₂ in the gas", "formula": "P₂", "bonded_neighbours_Å": {"P1": "P2 1.89", "P2": "P1 1.89"}, "loewdin_charges_e": {"P1": 0.09, "P2": 0.09, "mean of all atoms": 0.09}, "homo_lumo_gap_eV": {"r²SCAN+rVV10": 4.07, "HSE06-D3(BJ)": 4.73}}, {"state": "P₂ on the surface", "formula": "Ga₄₅As₄₈P₂H₉", "forms_relaxed_by_dft": 8, "bonded_neighbours_Å": {"P103": "P104 2.03, Ga4 2.39", "P104": "P103 2.03, As13 2.38"}, "bader_charges_e": {"P103": -0.28, "P104": -0.05}, "loewdin_charges_e": {"P103": -0.09, "P104": 0.11, "mean of all atoms": 0.03}, "gap_eV": {"r²SCAN+rVV10": 1.25, "HSE06-D3(BJ)": 1.66}, "band_edges_from_the_vacuum_eV": {"r²SCAN+rVV10": {"highest_filled": -4.88, "lowest_empty": -3.63}, "HSE06-D3(BJ)": {"highest_filled": -5.0, "lowest_empty": -3.35}}, "dipole_e_Å": -0.27, "positions_Å": "Ga4 9.32 4.18 18.03; As13 10.35 2.10 17.22; P103 9.01 3.03 20.10; P104 9.47 1.24 19.26"}]}, "run_times": ["relaxations with the learned potential PET-MAD and D3(BJ) (104 atoms): 110 s on 8 vCPUs (AMD EPYC).", "r²SCAN+rVV10 relaxation in our DFT code, with the learned potential PET-MAD choosing the steps, 9 runs (102 to 104 atoms): 209 to 1,701 s each on 16 vCPUs (AMD EPYC, Intel Xeon).", "r²SCAN+rVV10 single point in our DFT code, with a search for lower electronic states, 9 runs (102 to 104 atoms): 296 to 806 s each on 16 vCPUs (AMD EPYC, AMD EPYC 9755, Intel Xeon, Intel Xeon 6975P-C).", "rev-vdW-DF2 single point in our DFT code, with a search for lower electronic states, 2 runs (102 to 104 atoms): 222 to 251 s each on 16 vCPUs (Intel Xeon 6975P-C).", "RPBE single point in our DFT code, with a search for lower electronic states, 2 runs (102 to 104 atoms): 220 to 288 s each on 16 vCPUs (Intel Xeon, Intel Xeon 6975P-C).", "HSE06-D3(BJ) single point in our DFT code, with a search for lower electronic states, 2 runs (102 to 104 atoms): 1,007 to 1,539 s each on 32 vCPUs (AMD EPYC 9755, Intel Xeon).", "ωB97M-V single point in our DFT code, with a search for lower electronic states, 2 runs (102 to 104 atoms): 5,178 to 7,525 s each on 32 vCPUs (AMD EPYC 9755, Intel Xeon).", "r²SCAN+rVV10 relaxation of a molecule in our DFT code, with the learned potential PET-MAD choosing the steps (2 atoms): 28 s on 8 vCPUs (AMD EPYC).", "r²SCAN+rVV10 single point of a molecule in our DFT code, with a search for lower electronic states (2 atoms): 30 s on 8 vCPUs (AMD EPYC).", "rev-vdW-DF2 single point of a molecule in our DFT code, with a search for lower electronic states (2 atoms): 19 s on 8 vCPUs (AMD EPYC).", "RPBE single point of a molecule in our DFT code, with a search for lower electronic states (2 atoms): 9 s on 8 vCPUs (AMD EPYC).", "HSE06-D3(BJ) single point of a molecule in our DFT code, with a search for lower electronic states (2 atoms): 15 s on 8 vCPUs (AMD EPYC).", "ωB97M-V single point of a molecule in our DFT code, with a search for lower electronic states (2 atoms): 36 s on 8 vCPUs (AMD EPYC)."]}